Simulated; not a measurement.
{"formula": "NaCoRuCl6", "space_group": "C2", "property": "band gap", "method": {"name": "HSE06, without phonons or spin–orbit coupling", "program": "dft", "known_error": "In our tests on 44 magnetic insulators of 3d metals, HSE06 missed the measured gap, mostly an edge of absorption, by 0.7 eV on average, and was usually too wide."}, "notes": ["Whether the gap is direct is judged in the zone of the magnetic cell, which is twice as large as the crystal's primitive cell and folds its bands.", "HSE06 can hold up moments and open a false gap in a compound that is really a metal, as many with one d electron or a mixed valence are.", "An atomic sphere holds only a third to three quarters of a 4d or 5d ion's spin.", "The remaining notes are on the crystal's structure and ground state.", "The crystal's structure is within 0.1 Å of space group P312.", "r²SCAN+U can choose the wrong magnetic order, or give one to a crystal that really has none.", "With a U, an order of the d orbitals can distort a crystal far more than it really does."], "caution": "The crystal's structure or ground state is in some doubt; see the notes after the results.", "structure": {"cell": {"a": 6.244, "b": 10.713, "c": 6.134, "beta": 90.52}, "sites": [["Na", "2a", 0, 0, 0], ["Co", "2b", 0, 0.6714, 0.5], ["Ru", "2b", 0, 0.334, 0.5], ["Cl", "4c", 0.1365, 0.4986, 0.7231], ["Cl", "4c", 0.1713, 0.1863, 0.7215], ["Cl", "4c", 0.1858, 0.8249, 0.7211]], "relaxed_in": "r²SCAN+U (U = 2.3 eV on Co)", "starting_structure": "a calculated one from the Alexandria database"}, "values": {"band_gap_eV": 2.05, "gap_type": "direct", "least_direct_gap_eV": 2.05, "sizes_of_the_largest_moments_within_atomic_spheres_μB": {"Co": 2.68, "Ru": 0.74}}, "ground_state": {"method": "r²SCAN+U", "program": "dft", "energy_above_hull_meV_per_atom": 14, "band_gap_eV": 0.6, "magnetic_order": "antiferromagnetic"}, "notes_on_the_results": {"notes": ["The remaining notes are on the crystal's structure and ground state.", "The crystal's relaxation began in space group P312 with 9 atoms in the primitive cell, and didn't keep that symmetry.", "The ground state leaves out spin–orbit coupling, which is strong on Ru, and can change or remove the moments, and with them the order and any gap."]}, "run_times": {"this_property": ["HSE06 single point with band energies (18 atoms, 18 k-points, bands at 7 k-points, spin-polarised): 2.7 min on 16 vCPUs (Intel Xeon)."]}}